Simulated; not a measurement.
{"formula": "NiRh5Al4", "space_group": "P4/mmm", "property": "magnetic ground state among collinear orders", "method": {"name": "r²SCAN", "program": "dft", "known_error": "On metals of V to Ni other than oxides and halides in our tests, it told rightly whether a magnet has a net moment or is an antiferromagnet in 82 of 96, made strong magnets' net moments 14% too large on average, and gave moments to 13 of 22 that have no magnetic order. Its competing phases and elements may have used any of our builds. Put on one zero, their energies agreed within 0.13 meV per atom in nine of ten, but about one magnetic run in fifty ended in another state."}, "notes": ["The moments are spins alone, and a site's is that within a sphere whose radius is about 0.4 of its atom's shortest bond.", "A label such as Rh2 counts that element's sites, in the structure's order.", "Moments that are too large can reverse the polarisation's sign, as they do in iron.", "In our tests r²SCAN made most magnetic metals' net moments too large, a few by over half. A weak moment can be several times too large, and even a large one may not be real."], "caution": "Some of these results are doubtful; see the notes after them.", "values": {"magnetic_order": "ferromagnetic", "kind_of_order_is_decided_in_this_method": false, "net_moment_μB_per_formula_unit": 1.8, "magnetisation_T": 0.16, "site_moments_μB": {"Ni": 1.11, "Rh2": 0.4}, "spin_polarisation_at_fermi_level_percent": -48, "list_of_orders": [{"order": "parallel spins", "energy_meV_per_magnetic_atom": 0}, {"order": "spins opposed in none of the Ni–Ni pairs at 2.97 Å, none at 4.20 Å and all of the Rh2–Rh2 pairs at 11.86 Å", "energy_meV_per_magnetic_atom": 10.2}, {"order": "spins opposed in half of the Ni–Ni pairs at 2.97 Å and half at 4.20 Å (0.1 μB on Rh)", "energy_meV_per_magnetic_atom": 56}]}, "structure": {"cell": {"a": 2.972, "c": 14.789}, "sites": [["Ni", "1a", 0, 0, 0], ["Rh", "1d", 0.5, 0.5, 0.5], ["Rh", "2h", 0.5, 0.5, 0.099], ["Rh", "2h", 0.5, 0.5, 0.2996], ["Al", "2g", 0, 0, 0.1945], ["Al", "2g", 0, 0, 0.3984]], "relaxed_in": "r²SCAN", "starting_structure": "a calculated one from the Alexandria database"}, "ground_state": {"method": "r²SCAN", "program": "dft", "energy_above_hull_meV_per_atom": 23}, "notes_on_the_results": {"notes": ["By their coarse meshes of k-points, the list's energies can be several meV off.", "The polarisation is averaged over about 0.1 eV, and is negative since it favours the minority spin.", "The magnetic order is undecided, since the lowest states are too close to rank with confidence. One of them has opposed spins and no net moment, and the values are for another.", "This is the lowest state found from 15 collinear starts. The list's distances and energies, per Ni, are from rougher runs with fewer k-points, on the structure relaxed from parallel spins. With the full k-points, and relaxed only where that promised a gain, the best other state lies 2.4 meV per Ni higher. The list leaves out further states, from +68 up."]}}